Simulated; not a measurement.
{"film": "fluorosilicate glass (SiOF) with 7% F", "guest": "Mo", "method": "Plane-wave PAW DFT in our DFT code, at Γ, in fixed periodic cells with one added atom of the guest. Many starts were proposed by a learned potential, and r²SCAN found every structure here, with a cutoff of 330 eV, coarse grids and a held total spin. Energies are single points at those structures, with a free spin and the program's search for lower electronic states, in r²SCAN, r²SCAN+rVV10 and PBEsol at 570 eV, and in HSE06 and DD-PBE0 at 510 eV. (The cutoffs are smooth, and the program's warnings quote their upper ends, 10% higher.) Another method may prefer another site, spin or path than r²SCAN's. DD-PBE0 is PBE0 with 1/ε∞ of exact exchange, here 0.48. A full shell with a wide gap was tested for a magnetic state only in r²SCAN. There is no spin–orbit coupling, and no thermal or zero-point term. A cell's highest filled and lowest empty Kohn–Sham levels are given where they lie at the guest, shifted for its images, which can put them outside the gap.", "cells": "The film is modelled by 5 periodic cells, with no surface, which were chosen from 12 for a low energy and a wide gap. Each was built from chosen groups, with no dangling bond, by Wooten, Winer and Weaire's bond switching on our own rough springs, at a chosen 2.1 g/cm³, so its chemistry is assumed, and a deposited film has more defects. The learned potential PET-MAD-S 1.6 then relaxed each, with or without a brief anneal, and kept whichever of 50 or more local disturbances lowered it, and r²SCAN+rVV10 relaxed it to zero stress. This record uses 3 of them.", "check_against_measurements": "We found no measured energy of solution or charge level to check these against. Ten ions' bonds in silica, two silicate glasses and As₂Se₃ were a mean of 3.7% from those in X-ray absorption, and mostly too long, which missed our mark of 3%. The measured ions have compensating charges nearby, which these lack, and six are in a glass of another composition.", "known_errors": "Cells scatter by a median 0.14 eV, and in 10 trials another seed's first search moved the stablest energy by a mean of 0.15 eV (each about 6% of a typical one), and at worst by 0.65 eV. In cells four times as large, 9 energies at charge +1 moved by a mean of 0.02 eV (about 1%), 16 at +2 by 0.10 eV (2%), and 10 at higher charges by 0.25 eV (5%), and at worst by 0.53 eV. About a tenth of charged sites have a potential that is centred away from the guest, and can be further off. VASP's r²SCAN, at the same structures, differed from 21 energies of solution by a mean of 0.04 eV (1.5%). A search twice as hard found a site over 0.1 eV lower for 16 of 81 charges, and ended that much higher for 3. Real films have rarer and deeper sites, and other defects, than a few small cells do, and their density may differ.", "film_alone": {"atoms_in_a_cell": {"Si": 36, "F": 8, "O": 68}, "density_g_per_cm3": 2.2, "r²SCAN_permittivity_at_Γ_as_a_median_of_three_cells": {"static": 3.58, "optical": 2.07}, "gap_at_Γ_eV": {"r²SCAN": 6.57, "r²SCAN+rVV10": 6.45, "PBEsol": 5.86, "HSE06": 7.68, "DD-PBE0": 10.86}}, "definitions": "An energy of solution is that of moving one atom from its own crystal (bcc Mo, relaxed in each semilocal method on a dense mesh), or from the vacuum, to the lowest site found in a cell. Any electrons go to or from the middle of that method's gap. A real contact sets another Fermi level, and each eV higher adds the charge × 1 eV, so a negative energy needn't mean that the metal dissolves. A charge is the whole cell's, and needn't be the guest's oxidation state. Its images are corrected by Kumagai and Oba's scheme. Charges from 0 to +3 were tried. A learned potential relaxed over 100 starts in a cell, in its voids and its bonds, and at each charge r²SCAN relaxed the lowest few and some others. The guest replaces no atom, so a slow reaction with the film could end lower. A charge has values only if r²SCAN leaves no loose electron, hole or spin in the film in at least half of the cells, though the film's own bonds may take up or give a pair of electrons. A level under 0 or over the gap lies in a band. Two of the film's atoms count as bonded up to 0.33 Å over their covalent radii's sum, unless both are Si, Ge, B or P and they share two or more N, O or C neighbours. A bond is listed as broken or made only if their distance also changes by over 0.5 Å, and a metal's contacts with metals, Si or Ge aren't listed.", "stablest_charge_at_mid-gap": {"r²SCAN": "+1", "r²SCAN+rVV10": "+1", "PBEsol": "+1", "HSE06": "+1", "DD-PBE0": "+1"}, "its_mean_energy_of_solution_eV": {"from_its_crystal": {"r²SCAN": 4.26, "r²SCAN+rVV10": 4.22, "PBEsol": 5.59}, "from_the_free_atom": {"r²SCAN": -1.35, "r²SCAN+rVV10": -1.77, "PBEsol": -1.52, "HSE06": -1.41, "DD-PBE0": -1.88}}, "references'_moments_μB": {"the_free_atom": 6.0}, "mean_charge_levels_over_the_valence_edge_eV": {"r²SCAN": {"+3/+2": 0.1, "+2/+1": 2.22, "+1/0": 3.77}, "r²SCAN+rVV10": {"+3/+2": 0.14, "+2/+1": 2.21, "+1/0": 3.79}, "PBEsol": {"+3/+2": 0.24, "+2/+1": 2.12, "+1/0": 3.07}, "HSE06": {"+3/+2": 0.81, "+2/+1": 3.14, "+1/0": 4.65}, "DD-PBE0": {"+3/+2": 2.41, "+2/+1": 5.07, "+1/0": 6.96}}, "methods_agree_on": {"the_stablest_charge": true, "the_sign_from_its_crystal": true, "the_sign_from_the_free_atom": true}, "by_charge": {"0": {"mean_from_its_crystal_eV": {"r²SCAN": 4.75, "r²SCAN+rVV10": 4.78, "PBEsol": 5.73}, "mean_from_the_free_atom_eV": {"r²SCAN": -0.86, "r²SCAN+rVV10": -1.21, "PBEsol": -1.39, "HSE06": -0.6, "DD-PBE0": -0.35}, "r²SCAN_lowest_sites": {"cell 1": {"from_its_crystal_eV": 4.94, "film's_bonds_changed": {"broken": {"Si–F": 1}}, "neighbours_Å": "F 1.92, F 2.45, Si 2.54", "guest's_Bader_charge_e": 1.03, "cell's_moment_μB": 4.0, "guest's_Hirshfeld_moment_μB": 3.58, "highest_filled_level": {"over_the_film's_valence_edge_eV": 3.43, "share_on_the_guest": 0.78}, "lowest_empty_level": {"over_the_film's_valence_edge_eV": 5.98, "share_on_the_guest": 0.58}, "atoms_within_3.6_Å_of_the_guest_xyz": "F 0.38 0.02 1.89; F 0.08 -1.12 -2.18; Si -0.34 2.50 -0.34; O 2.93 -0.20 -0.53; O 1.77 1.34 -2.36; O 0.85 3.40 0.39; F -2.01 0.86 -2.78; O -0.21 2.98 -1.93"}, "cell 2": {"from_its_crystal_eV": 4.76, "film's_bonds_changed": {"broken": {"Si–O": 1}}, "neighbours_Å": "O 1.99, F 2.32, O 2.40, Si 2.52", "guest's_Bader_charge_e": 1.1, "cell's_moment_μB": 4.0, "guest's_Hirshfeld_moment_μB": 3.5, "highest_filled_level": {"over_the_film's_valence_edge_eV": 3.44, "share_on_the_guest": 0.73}, "lowest_empty_level": {"over_the_film's_valence_edge_eV": 6.04, "share_on_the_guest": 0.7}, "atoms_within_3.6_Å_of_the_guest_xyz": "O -0.47 0.78 1.76; F 0.62 -1.34 -1.79; O -1.89 -1.42 0.45; Si 2.32 0.88 -0.45; O -0.02 -2.38 1.99; Si 0.57 0.83 2.96; O -3.16 0.28 -0.98; Si -1.46 -2.70 1.37; O 1.56 -0.49 2.94; O 3.28 -0.50 -0.56; Si -3.40 -0.95 0.00; O 2.49 1.59 -1.95"}, "cell 3": {"from_its_crystal_eV": 4.55, "film's_bonds_changed": {"broken": {"Si–O": 1}}, "neighbours_Å": "O 1.99, F 2.23, Si 2.49, O 2.56, O 2.72", "guest's_Bader_charge_e": 1.06, "cell's_moment_μB": 4.0, "guest's_Hirshfeld_moment_μB": 3.48, "highest_filled_level": {"over_the_film's_valence_edge_eV": 3.42, "share_on_the_guest": 0.76}, "lowest_empty_level": {"over_the_film's_valence_edge_eV": 5.9, "share_on_the_guest": 0.69}, "atoms_within_3.6_Å_of_the_guest_xyz": "O 1.71 1.00 0.18; F -2.09 -0.68 -0.41; Si 0.17 -0.52 2.43; O -0.34 0.59 -2.47; O -1.06 2.39 -0.76; Si -0.86 2.15 -2.35; Si 2.22 2.46 0.50; O 1.75 -0.37 2.86; O -0.21 -2.05 -2.84; O -0.56 0.58 3.43"}}}, "+1": {"mean_from_its_crystal_eV": {"r²SCAN": 4.26, "r²SCAN+rVV10": 4.22, "PBEsol": 5.59}, "mean_from_the_free_atom_eV": {"r²SCAN": -1.35, "r²SCAN+rVV10": -1.77, "PBEsol": -1.52, "HSE06": -1.41, "DD-PBE0": -1.88}, "r²SCAN_lowest_sites": {"cell 1": {"from_its_crystal_eV": 4.2, "charge_correction_in_that_eV": 0.44, "film's_bonds_changed": "none", "neighbours_Å": "O 2.29, O 2.35, O 2.72", "guest's_Bader_charge_e": 0.92, "cell's_moment_μB": 5.0, "guest's_Hirshfeld_moment_μB": 4.48, "highest_filled_level": {"over_the_film's_valence_edge_eV": 2.5, "share_on_the_guest": 0.77}, "lowest_empty_level": {"over_the_film's_valence_edge_eV": 5.18, "share_on_the_guest": 0.35}, "atoms_within_3.6_Å_of_the_guest_xyz": "O -0.83 -0.30 -2.11; O 0.93 -0.26 2.14; O 2.61 -0.71 0.31; F 0.65 -2.80 -0.53; Si 2.40 -0.96 1.89; O -2.14 -2.08 1.26; O 1.14 1.19 -2.88; Si -2.08 -1.40 -2.17; O -3.08 -1.02 -0.97; O -0.94 1.27 3.07; Si -0.13 0.42 -3.45; Si -3.29 -1.12 0.64; O -3.26 0.33 1.32; Si 0.51 0.70 3.43; O 1.21 3.36 0.31"}, "cell 2": {"from_its_crystal_eV": 4.24, "charge_correction_in_that_eV": 0.43, "film's_bonds_changed": "none", "neighbours_Å": "O 2.26, O 2.31, O 2.68", "guest's_Bader_charge_e": 0.9, "cell's_moment_μB": 5.0, "guest's_Hirshfeld_moment_μB": 4.51, "highest_filled_level": {"over_the_film's_valence_edge_eV": 2.64, "share_on_the_guest": 0.79}, "lowest_empty_level": {"over_the_film's_valence_edge_eV": 5.2, "share_on_the_guest": 0.36}, "atoms_within_3.6_Å_of_the_guest_xyz": "O 1.97 -0.09 1.11; O -2.20 -0.54 -0.47; O -1.05 -2.28 0.96; F 0.18 -0.37 2.89; F 1.71 -2.26 -1.23; O -1.59 0.78 -2.55; Si -2.53 -1.80 0.54; Si 1.74 -0.13 2.77; O 3.04 0.64 -1.19; Si -2.88 0.31 -1.71; Si 3.39 0.08 0.27"}, "cell 3": {"from_its_crystal_eV": 4.35, "charge_correction_in_that_eV": 0.45, "film's_bonds_changed": "none", "neighbours_Å": "O 2.23, O 2.29", "guest's_Bader_charge_e": 0.89, "cell's_moment_μB": 5.0, "guest's_Hirshfeld_moment_μB": 4.51, "highest_filled_level": {"over_the_film's_valence_edge_eV": 1.94, "share_on_the_guest": 0.78}, "atoms_within_3.6_Å_of_the_guest_xyz": "O 0.13 1.64 1.51; O 0.49 -1.45 -1.71; O 2.78 -0.95 -0.41; Si 2.14 -1.13 -1.87; O -3.28 -0.51 -0.68; Si -1.04 1.80 2.68; O 1.58 3.01 -0.24; Si 1.29 2.86 1.34; O -2.59 2.04 -1.07; O -1.75 0.39 2.98; O 2.21 0.25 -2.71; Si -0.44 -1.61 -3.11"}}}, "+2": {"mean_from_its_crystal_eV": {"r²SCAN": 5.33, "r²SCAN+rVV10": 5.23, "PBEsol": 6.4}, "mean_from_the_free_atom_eV": {"r²SCAN": -0.28, "r²SCAN+rVV10": -0.76, "PBEsol": -0.72, "HSE06": -0.71, "DD-PBE0": -1.52}, "r²SCAN_lowest_sites": {"cell 1": {"from_its_crystal_eV": 5.25, "charge_correction_in_that_eV": 1.71, "film's_bonds_changed": "none", "neighbours_Å": "O 2.16, O 2.17, O 2.26, F 2.34, O 2.53", "guest's_Bader_charge_e": 1.54, "cell's_moment_μB": 4.0, "guest's_Hirshfeld_moment_μB": 3.57, "highest_filled_level": {"over_the_film's_valence_edge_eV": 0.26, "share_on_the_guest": 0.8}, "lowest_empty_level": {"over_the_film's_valence_edge_eV": 2.39, "share_on_the_guest": 0.7}, "atoms_within_3.6_Å_of_the_guest_xyz": "O -1.41 1.62 -0.25; O 1.03 -1.91 0.04; O -1.43 -0.40 -1.71; F 1.11 0.39 2.02; O -1.01 -1.77 1.50; Si -2.07 1.16 -1.71; Si -0.05 -2.92 0.87; Si 2.72 -1.99 -0.21; O 3.06 -0.85 -1.29; Si -2.07 2.68 0.90"}, "cell 2": {"from_its_crystal_eV": 5.3, "charge_correction_in_that_eV": 1.68, "film's_bonds_changed": "none", "neighbours_Å": "O 2.23, O 2.28, O 2.30, O 2.31", "guest's_Bader_charge_e": 1.53, "cell's_moment_μB": 4.0, "guest's_Hirshfeld_moment_μB": 3.64, "highest_filled_level": {"over_the_film's_valence_edge_eV": -0.41, "share_on_the_guest": 0.81}, "lowest_empty_level": {"over_the_film's_valence_edge_eV": 2.05, "share_on_the_guest": 0.72}, "atoms_within_3.6_Å_of_the_guest_xyz": "O -1.42 0.79 -1.52; O 2.15 0.28 -0.69; O 1.58 -0.28 1.64; O -2.21 -0.55 0.35; F 1.39 -2.51 -0.34; Si -2.89 0.29 -0.90; Si 2.96 -0.03 0.74; O -1.24 -2.47 1.62; F -0.20 -0.50 3.39; Si -2.69 -1.89 1.25; O 0.20 2.55 -2.44; Si 2.70 -0.01 -2.29; Si -1.12 1.76 -2.87"}, "cell 3": {"from_its_crystal_eV": 5.45, "charge_correction_in_that_eV": 1.78, "film's_bonds_changed": "none", "neighbours_Å": "F 2.13, O 2.19, O 2.22, O 2.32, F 2.53", "guest's_Bader_charge_e": 1.55, "cell's_moment_μB": 4.0, "guest's_Hirshfeld_moment_μB": 3.58, "highest_filled_level": {"over_the_film's_valence_edge_eV": -0.16, "share_on_the_guest": 0.84}, "lowest_empty_level": {"over_the_film's_valence_edge_eV": 2.44, "share_on_the_guest": 0.71}, "atoms_within_3.6_Å_of_the_guest_xyz": "F -1.11 0.76 1.66; O 0.76 -1.14 -1.71; O -1.45 -1.53 -0.69; O 1.47 1.72 0.52; F -1.13 1.40 -1.78; Si -0.55 -2.18 -1.94; O 2.62 0.60 -1.46; Si 2.38 -0.87 -2.09; Si 3.00 1.43 -0.13; O -3.38 -0.38 0.59; Si 1.05 3.01 1.51; Si -3.07 -1.73 -0.21; Si -0.87 1.49 3.13"}}}, "+3": {"mean_from_its_crystal_eV": {"r²SCAN": 8.52, "r²SCAN+rVV10": 8.32, "PBEsol": 9.1}, "mean_from_the_free_atom_eV": {"r²SCAN": 2.9, "r²SCAN+rVV10": 2.33, "PBEsol": 1.98, "HSE06": 2.32, "DD-PBE0": 1.5}, "r²SCAN_lowest_sites": {"cell 1": {"from_its_crystal_eV": 8.52, "charge_correction_in_that_eV": 3.81, "film's_bonds_changed": "none", "neighbours_Å": "O 2.06, O 2.09, O 2.12, O 2.18, F 2.26", "guest's_Bader_charge_e": 2.04, "cell's_moment_μB": 3.0, "guest's_Hirshfeld_moment_μB": 2.63, "lowest_empty_level": {"over_the_film's_valence_edge_eV": -0.32, "share_on_the_guest": 0.72}, "atoms_within_3.6_Å_of_the_guest_xyz": "O -0.85 -1.46 1.16; O -1.20 1.67 -0.33; O 1.19 -1.75 -0.10; O -1.25 -0.30 -1.76; F 1.19 0.48 1.86; Si 0.13 -2.80 0.72; Si -1.91 1.28 -1.82; Si -1.90 -1.27 2.52; Si 2.91 -1.85 -0.38; Si -1.89 2.82 0.79"}, "cell 2": {"from_its_crystal_eV": 8.61, "charge_correction_in_that_eV": 3.91, "film's_bonds_changed": "none", "neighbours_Å": "O 2.07, O 2.15, F 2.16, O 2.17, O 2.39, O 2.49, F 2.70", "guest's_Bader_charge_e": 2.02, "cell's_moment_μB": 3.0, "guest's_Hirshfeld_moment_μB": 2.6, "lowest_empty_level": {"over_the_film's_valence_edge_eV": 0.18, "share_on_the_guest": 0.77}, "atoms_within_3.6_Å_of_the_guest_xyz": "O -0.59 -1.27 1.52; O 2.09 -0.15 0.44; F -0.82 1.83 0.80; O 0.45 -2.05 -0.53; O 1.43 1.48 -1.21; O -2.40 -0.11 -0.64; F -0.86 -0.48 -2.52; Si 2.61 0.32 -1.11; Si -0.16 -2.79 0.86; O 2.14 -0.89 -2.06; Si -2.31 0.18 -2.30; Si 1.45 -2.35 -1.90; O -1.29 0.82 3.00; Si -1.99 1.86 2.00; Si -0.96 -0.76 3.15"}, "cell 3": {"from_its_crystal_eV": 8.41, "charge_correction_in_that_eV": 3.86, "film's_bonds_changed": "none", "neighbours_Å": "O 2.13, O 2.15, O 2.17, O 2.19, O 2.25, O 2.44", "guest's_Bader_charge_e": 1.99, "cell's_moment_μB": 3.0, "guest's_Hirshfeld_moment_μB": 2.57, "lowest_empty_level": {"over_the_film's_valence_edge_eV": 0.3, "share_on_the_guest": 0.76}, "atoms_within_3.6_Å_of_the_guest_xyz": "O -1.99 0.74 0.14; O 2.15 0.01 -0.05; O -0.73 0.02 2.04; O 0.76 2.06 0.08; O 0.33 0.15 -2.23; O -0.68 -2.29 0.48; Si -2.37 0.09 1.65; Si 2.38 1.63 0.34; O -1.67 -1.32 -2.25; O 1.81 -2.52 0.22; Si -1.21 0.04 -2.95; Si 2.76 -1.51 -0.57; Si -2.42 1.93 -1.00; O -2.09 1.26 -2.41; Si 1.75 -0.33 -3.03; O -2.96 -1.35 1.35; O 2.40 -1.49 -2.13; Si 0.57 -3.41 0.77; O -1.41 3.16 -0.80"}}}}, "doubts": ["Some of these results are doubtful; see the notes after them."], "notes_on_the_results": {"doubts": ["At charge 0 in cell 3, the film ends 0.08 eV lower in r²SCAN once the guest is taken out again, and that gain isn't counted."]}, "run_times": ["the guest's starting places, by geometry alone, 3 runs: 13 to 15 s each on 4 vCPUs (AMD EPYC).", "relaxations with a learned potential, and not DFT, 24 runs (113 atoms): 5 to 33 s each on one shared H100.", "relaxations at each charge, in r²SCAN at the searches' cutoff, in our DFT code, 3 runs (113 atoms): 236 to 256 s each on one H200.", "single points in r²SCAN, then r²SCAN+rVV10, then PBEsol, with the search for lower states, in our DFT code, 15 runs (112 to 113 atoms): 63 to 359 s each on 8 vCPUs (AMD EPYC).", "single points in HSE06, then DD-PBE0, with the search for lower states, in our DFT code, 13 runs (112 to 113 atoms): 13 to 36 s each on one H200.", "relaxations at each charge, in r²SCAN at the searches' cutoff, in our DFT code, 2 runs (113 atoms): 1,072 to 1,298 s each on 4 vCPUs (AMD EPYC).", "relaxations of the film with the guest taken out, in r²SCAN at the searches' cutoff, in our DFT code, 3 runs (112 atoms): 184 to 276 s each on 4 vCPUs (AMD EPYC).", "single points in r²SCAN, with the search for lower states, in our DFT code, 2 runs (112 atoms): 40 to 47 s each on 8 vCPUs (AMD EPYC).", "single points in HSE06, then DD-PBE0, with the search for lower states, in our DFT code, 2 runs (113 atoms): 1,588 to 1,721 s each on 16 vCPUs (Intel Xeon).", "the free atom in r²SCAN, in our DFT code (1 atoms): 24 s on 8 vCPUs (AMD EPYC).", "the free atom in r²SCAN+rVV10, in our DFT code (1 atoms): 32 s on 8 vCPUs (AMD EPYC).", "the free atom in PBEsol, in our DFT code (1 atoms): 15 s on 8 vCPUs (AMD EPYC).", "the free atom in HSE06, in our DFT code (1 atoms): 23 s on 8 vCPUs (AMD EPYC).", "the free atom in DD-PBE0, in our DFT code (1 atoms): 32 s on 8 vCPUs (AMD EPYC).", "the guest's own crystal, relaxed in r²SCAN, in our DFT code (1 atoms): 11 s on 8 vCPUs (AMD EPYC).", "the guest's own crystal, relaxed in r²SCAN+rVV10, in our DFT code (1 atoms): 14 s on 8 vCPUs (AMD EPYC).", "the guest's own crystal, relaxed in PBEsol, in our DFT code (1 atoms): 8 s on 8 vCPUs (AMD EPYC)."]}